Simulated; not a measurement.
{"formula": "Ga2SeS2", "space_group": "I4_1md", "property": "surface energy and band edges", "of": {"face": "(2 1 1)", "terminations": ["half a plane of Ga, with S (out of 3 S) at 0.78 Å and Se at 1.18 Å beneath it as cut", "2 S (out of 3 S), with Se at 0.32 Å, Ga at 0.52 Å, half a plane of Ga at 0.70 Å and S at 1.47 Å beneath it as cut"]}, "method": {"name": "r²SCAN+rVV10 on a slab", "program": "dft"}, "notes": ["The cut isn't flat, but goes round some atoms.", "The cut breaks 4.8 Ga–S (2.34 Å) and 1.2 Ga–Se (2.35 Å) bonds per nm², for the two new faces together.", "The slab's two sides differ, so its energy and stress are their means, and any pair of numbers is in the order of the terminations.", "The slab is bare and stoichiometric. A learned potential (PET-OMat) chose its cut.", "The remaining notes are on the crystal's structure and ground state.", "The gap in r²SCAN+rVV10 is typically 20 to 30% too narrow, by our tests."], "caution": "Some of these results are doubtful; see the notes after them.", "structure": {"cell": {"a": 6.854, "c": 10.354}, "sites": [["Ga", "8b", 0, 0.2292, 0], ["Se", "4a", 0, 0, 0.6108], ["S", "8b", 0, 0.252, 0.2198]], "relaxed_in": "r²SCAN+rVV10", "starting_structure": "a calculated one from the Open Quantum Materials Database", "slab": {"atoms": 60, "thickness_A": 17.6, "surface_cell": {"a": 7.09, "b": 12.01, "gamma": 103.7}}}, "values": {"mean_surface_energy_J_per_m2": null, "ionisation_energy_eV": null, "electron_affinity_eV": null}, "ground_state": {"method": "r²SCAN+rVV10", "program": "dft", "energy_above_hull_meV_per_atom": 9, "magnetic_order": "none"}, "notes_on_the_results": {"notes": ["As cut, the slab has an electric field inside, from a polar cut or from charge that passes between its sides, and it wasn't relaxed. Another termination of this face needn't have one. Such a field tilts a slab's levels, and makes its energy depend on its thickness. So its figures are unreliable, and none is given as a value."], "on_the_method": {"known_error": "None applies, since it gives no value."}}, "run_times": {"this_property": ["The learned potential PET-OMat, first guess at the structure, which DFT may not use (10 atoms): 8 s on 4 vCPUs (AMD EPYC).", "The learned potential PET-OMat, screening and relaxations of candidate slabs, 5 runs (at most 128 atoms): from 1.7 min (1 face) to 6.3 min (12 faces) on 16 vCPUs, summing to 15 min.", "r²SCAN+rVV10 relaxation in a fixed cell, 2 runs (9 k-points, cell with vacuum): 28 s (30 atoms, 6 steps) and 55 s (50 atoms, 7 steps) on 16 vCPUs (AMD EPYC).", "r²SCAN+rVV10 single point, 23 runs: from 13 s (20 atoms, 36 k-points) to 11 min (120 atoms, 20 k-points, cell with vacuum) on 16 vCPUs, summing to 55 min.", "r²SCAN+rVV10 single point, 7 runs: from 12 s (10 atoms, 48 k-points) to 85 s (30 atoms, 4 k-points, cell with vacuum) on 4 vCPUs, summing to 4.0 min.", "r²SCAN+rVV10 single point with band energies (50 atoms, 9 k-points, bands at 20 k-points, cell with vacuum): 81 s on 16 vCPUs (Intel Xeon).", "r²SCAN+rVV10 single point with band energies, 2 runs (10 atoms, bands at 1 k-point): 19 s (3×3×3 k-mesh) and 24 s (75 k-points) on 4 vCPUs (Intel Xeon).", "HSE06 single point with band energies (10 atoms, 75 k-points, bands at 1 k-point): 20 s on 16 vCPUs (AMD EPYC).", "HSE06 single point (30 atoms, 4 k-points, cell with vacuum): 28 s on 16 vCPUs (AMD EPYC).", "Together these used 20 vCPU-hours.", "These runs were for 8 cuts of its faces together."]}}